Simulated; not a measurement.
{"formula": "Sr4Ti4O11", "space_group": "Amm2", "property": "surface energy and work function", "of": {"face": "(1 0 0)", "terminations": ["Ti2O3, with 2 O at 1.93 Å beneath it as cut", "2 O, with 2 Sr at 0.12 Å beneath it as cut"]}, "method": {"name": "r²SCAN on a slab", "program": "dft", "known_error": "In our r²SCAN tests on four faces of Fe and Ni, work functions were 0.25 to 1.0 eV too low, and Fe's mean surface energy matched measurement; other magnets' are untested."}, "notes": ["The slab was started in the crystal's magnetic order, and no other was tried at the face.", "The surface stress is rough: in our test on one face of a metal, it went from 0.8 to 1.9 N/m with the mesh and the thickness.", "The cut breaks 19.5 Sr–O (2.65 to 3.02 Å) and 6.5 Ti–O (1.94 Å) bonds per nm², for the two new faces together.", "The slab's two sides differ, so its energy and stress are their means, and any pair of numbers is in the order of the terminations.", "The slab's atoms weren't shaken in DFT, so any distortion that orders the orbitals at the face may have been missed. In our tests with a U on six faces whose ions have a choice of orbitals, shaking lowered two surface energies, by 12 and 23%.", "The slab is bare and stoichiometric. A learned potential (PET-OMat) chose its cut and starting positions, from which r²SCAN relaxed it, with its middle held. A reconstruction may have been missed, and no other thickness was tried.", "The remaining notes are on the crystal's structure and ground state.", "Without a U, r²SCAN can turn an insulating oxide or halide with moments into a metal.", "r²SCAN can give a metal moments that are too large, or that the real one lacks, and can choose the wrong order."], "caution": "Some of these results are doubtful; see the notes after them.", "structure": {"cell": {"a": 7.844, "b": 7.836, "c": 7.837}, "sites": [["Sr", "4c", 0.2375, 0, 0], ["Sr", "4c", 0.2406, 0, 0.4981], ["Ti", "4d", 0, 0.2473, 0.7483], ["Ti", "4e", 0.5, 0.2374, 0.2489], ["O", "2a", 0, 0, 0.2529], ["O", "2a", 0, 0, 0.7414], ["O", "2b", 0.5, 0, 0.2134], ["O", "4d", 0, 0.2438, 0.9977], ["O", "4e", 0.5, 0.2259, 0.4942], ["O", "8f", 0.2539, 0.2398, 0.7476]], "relaxed_in": "r²SCAN", "starting_structure": "a calculated one from the Open Quantum Materials Database", "slab": {"atoms": 38, "thickness_A": 15.7, "surface_cell": {"a": 5.54, "b": 5.54, "gamma": 90.0}}}, "values": {"mean_surface_energy_J_per_m2": 1.1, "work_function_eV": [3.03, 0.98], "mean_tensile_surface_stress_averaged_over_directions_N_per_m": 1.4, "outer_atoms_move_out_from_slab_middle_A": [{"Ti": -0.08, "O": -0.01}, {"O": -0.01}]}, "ground_state": {"method": "r²SCAN", "program": "dft", "energy_above_hull_meV_per_atom": 36, "magnetic_order": "ferromagnetic", "kind_of_order_is_decided_in_this_method": false}, "notes_on_the_results": {"notes": ["A work function as low as this is doubtful, and the real one is probably higher.", "In r²SCAN+U (U = 1.4 eV on Ti) the crystal is a metal. Here it's relaxed and cut without the U, which our slabs keep only for closed shells, or for magnets with a clear gap. The slab's d or f electrons may still have settled in other orbitals than the crystal's, which isn't checked directly.", "The remaining notes are on the crystal's structure and ground state.", "The crystal's relaxation began in space group P1 with 19 atoms in the primitive cell, and ended within 0.03 Å of the higher symmetry of space group Amm2.", "The magnetic order is undecided, since the lowest states are too close to rank with confidence."]}, "run_times": {"this_property": ["The learned potential PET-OMat, first guess at the structure, which DFT may not use (19 atoms): 15 s on 4 vCPUs (AMD EPYC).", "The learned potential PET-OMat, screening and relaxations of candidate slabs, 3 runs (at most 96 atoms): from 2.6 min (1 face) to 8.5 min (12 faces) on 16 vCPUs (AMD EPYC), summing to 14 min.", "r²SCAN relaxation in a fixed cell, 6 runs (spin-polarised, cell with vacuum): from 2.1 min (38 atoms, 35 k-points, 6 steps) to 7.5 min (76 atoms, 21 k-points, 6 steps) on 16 vCPUs (AMD EPYC), summing to 28 min.", "r²SCAN single point, 10 runs (spin-polarised): from 82 s (19 atoms, 900 k-points) to 8.8 min (76 atoms, 40 k-points, cell with vacuum) on 16 vCPUs (AMD EPYC), summing to 45 min.", "Together these used 23 vCPU-hours.", "These runs were for 6 cuts of its faces together."]}}